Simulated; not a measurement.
{"formula": "Na2PtH4", "space_group": "I4/mmm", "property": "Seebeck coefficient against doping and temperature", "of": {"carriers": "holes"}, "method": {"name": "Boltzmann equation at a constant relaxation time, on r²SCAN's bands with spin–orbit coupling", "program": "The DFT code and BoltzTraP2 26.3.1", "known_error": "In our only tests with gaps over 1 eV in r²SCAN, on three oxides and TiCoSb, whose gaps reach 2.2 eV, it fell short of all 14 measured coefficients, typically by a third."}, "notes": ["BoltzTraP2 interpolated the bands from 104 k-points that symmetry leaves distinct, and misses further points near the edges by about 1 meV.", "Each mass is that of one parabolic band with as many holes and the same conductivity or Seebeck coefficient.", "The values without an axis are for grains of all orientations side by side.", "While one sign of carrier conducts, the coefficient depends on how the relaxation time changes with energy, and not on its length. The second set of values has scattering in proportion to the density of states, which in doped crystals missed measurements by more, nearly always falling short, and sometimes had the wrong sign.", "Doping only moves the Fermi level in the static crystal's bands, which is crude at 10²¹ per cm³. Phonon drag and polarons are left out, and whether the crystal can be so doped or so heated isn't calculated.", "The remaining notes are on the crystal's structure and ground state.", "The gap in r²SCAN is typically 20 to 30% too narrow, by our tests.", "With spin–orbit coupling a gap in r²SCAN is usually too narrow, so it needn't be nearer the real one than the gap without."], "caution": "Some of these results are doubtful; see the notes after them.", "values": {"net_doping_per_cm3": [1e+18, 1e+19, 1e+20, 1e+21], "seebeck_coefficient_microvolt_per_K": {"300 K": [734, 535, 337, 142], "600 K": [794, 596, 397, 200], "900 K": [824, 626, 428, 229]}, "seebeck_coefficient_with_scattering_by_density_of_states_microvolt_per_K": {"300 K": [710, 512, 313, 113], "600 K": [770, 571, 373, 175], "900 K": [817, 619, 421, 225]}, "seebeck_coefficient_by_axis_microvolt_per_K": {"a": {"300 K": [764, 566, 368, 174], "600 K": [830, 631, 433, 236], "900 K": [856, 658, 460, 261]}, "c": {"300 K": [724, 526, 327, 130], "600 K": [778, 579, 381, 181], "900 K": [806, 607, 408, 208]}}, "conductivity_over_relaxation_time_1e18_per_ohm_m_s": {"300 K": [0.0069, 0.069, 0.68, 6.2], "600 K": [0.0046, 0.046, 0.45, 4.1], "900 K": [0.0031, 0.031, 0.31, 2.8]}, "conductivity_over_relaxation_time_by_axis_1e18_per_ohm_m_s": {"a": {"300 K": [0.0025, 0.025, 0.25, 2.6], "600 K": [0.0022, 0.022, 0.22, 2.1], "900 K": [0.0017, 0.017, 0.17, 1.7]}, "c": {"300 K": [0.016, 0.16, 1.6, 14], "600 K": [0.0093, 0.093, 0.92, 8.1], "900 K": [0.0058, 0.058, 0.57, 5.2]}}, "fermi_level_below_the_valence_band_top_eV": {"300 K": [-0.17, -0.11, -0.05, 0.02], "600 K": [-0.39, -0.27, -0.15, -0.02], "900 K": [-0.63, -0.46, -0.28, -0.09]}, "conductivity_mass_in_electron_masses": {"300 K": [4.1, 4.1, 4.1, 4.5], "600 K": [6.2, 6.2, 6.2, 6.8], "900 K": [9.1, 9.1, 9.2, 9.9]}, "seebeck_mass_in_electron_masses": {"300 K": [6.4, 6.4, 6.3, 5.7], "600 K": [5.1, 5.1, 5.1, 4.8], "900 K": [4.3, 4.3, 4.3, 4.1]}, "highest_power_factor_over_relaxation_time_1e10_W_per_m_K2_s": {"300 K": 13, "600 K": 16, "900 K": 15}, "doping_at_that_power_factor_per_cm3": {"300 K": 7e+20, "600 K": 1e+21, "900 K": 1e+21}, "seebeck_coefficient_at_that_power_factor_microvolt_per_K": {"300 K": 177, "600 K": 200, "900 K": 229}, "gap_of_these_bands_eV": 2.28}, "structure": {"cell": {"a": 5.209, "c": 6.627}, "sites": [["Na", "4d", 0, 0.5, 0.25], ["Pt", "2a", 0, 0, 0], ["H", "8h", 0.2231, 0.2231, 0]], "relaxed_in": "r²SCAN", "starting_structure": "a measured one, of the deuterated compound, from the Crystallography Open Database"}, "ground_state": {"method": "r²SCAN", "program": "dft", "energy_above_hull_meV_per_atom": 0, "magnetic_order": "none"}, "notes_on_the_results": {"notes": ["The bands have a gap of 2.28 eV, against a gap of 2.56 eV without spin–orbit coupling.", "Within 0.3 eV of their top, the valence bands have maxima at the zone-boundary point k = (0, 0, 1) (one valley). Here k is in the reciprocal axes of the conventional cell. Valleys with a barrier of under 15 meV between them count as one.", "The highest power factor is sought among the dopings of 10¹⁷ to 10²¹ per cm³ that give the coefficient the carriers' own sign, and leave the Fermi level within 0.5 eV of the gap. At 600 and 900 K it is still rising at one of those limits."]}, "run_times": {"this_property": ["r²SCAN+SOC single point with band energies, 2 runs (7 atoms, 5×5×5 k-mesh): 3 s (bands at 50 k-points) and 6 s (bands at 61 k-points) on 16 vCPUs (AMD EPYC).", "r²SCAN+SOC single point with band energies (7 atoms, 5×5×5 k-mesh, bands at 21 k-points): 8 s on 4 vCPUs (Intel Xeon).", "BoltzTraP2, band interpolation and Boltzmann transport (7 atoms, 5 bands, 104 irreducible k-points): 6 s on 4 vCPUs (AMD EPYC).", "BoltzTraP2, band interpolation and search for valleys (7 atoms, 5 bands, 104 irreducible k-points): 2 s on 4 vCPUs (AMD EPYC).", "Together these used 3.5 vCPU-minutes."]}}